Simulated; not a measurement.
{"formula": "Na4Ac3SbS8", "space_group": "R-3m", "property": "relaxed structure and formation energy", "method": {"name": "r²SCAN+rVV10", "program": "dft", "known_error": "On compounds with a large volume per atom in our tests, it missed measured formation enthalpies by 0.06 eV per atom and volumes by 1.7% on average."}, "notes": ["A learned potential took the relaxation's first steps, and DFT finished it. No distortion of lower symmetry was looked for, except any that an order of spins or orbitals brings, so the crystal may be unstable against one.", "The values with spin–orbit coupling rest on a further run, with no atom moved. All the others leave it out.", "The hull is built from a list of measured and predicted phases of these elements, in the same method. Most of those were relaxed by a learned potential and then loosely by DFT, which in a few left the potential's cell as it was.", "A label such as Na1 counts that element's sites, in the structure's order.", "The formation energy is relative to bcc Na, fcc Ac, rhombohedral Sb and orthorhombic S₈.", "Our list of phases has no other structure of this formula, so none was compared.", "Actinium has no stable isotope, so this crystal is radioactive.", "The gap in r²SCAN+rVV10 is typically 20 to 30% too narrow, by our tests."], "caution": "Some of these results are doubtful; see the notes after them.", "structure": {"cell": {"a": 8.502, "c": 19.809}, "sites": [["Na", "3a", 0, 0, 0], ["Na", "9e", 0.5, 0, 0], ["Ac", "9d", 0.5, 0, 0.5], ["Sb", "3b", 0, 0, 0.5], ["S", "6c", 0, 0, 0.2496], ["S", "18h", 0.1584, 0.8416, 0.5802]], "relaxed_in": "r²SCAN+rVV10", "before_relaxation": {"source": "a calculated one from the Alexandria database", "space_group": "R-3m", "cell": {"a": 8.553, "c": 20.195}, "sites": [["Na", "3a", 0, 0, 0], ["Na", "9e", 0.5, 0, 0], ["Ac", "9d", 0.5, 0, 0.5], ["Sb", "3b", 0, 0, 0.5], ["S", "6c", 0, 0, 0.2477], ["S", "18h", 0.1589, 0.8411, 0.5786]]}}, "values": {"formation_energy_eV_per_atom": -1.754, "energy_above_hull_meV_per_atom": 40, "cohesive_energy_eV_per_atom": 4.47, "band_gap_eV": 2.21, "density_g_per_cm3": 4.62, "volume_Å3_per_atom": 25.84, "magnetic_order": "none", "formation_energy_with_spin_orbit_eV_per_atom": -1.751, "band_gap_with_spin_orbit_eV": 2.17, "dimensions_of_bonding": 3, "is_polar": false, "nearest_neighbours_Å": {"Sb–S": 2.82, "Ac–S": 2.95, "Na–S": 2.95}, "neighbours": {"Na1": "6 S at 3.09 Å [NaS₆ octahedron]", "Na2": "6 S (4 at 2.95 and 2 at 2.96 Å) [NaS₆ octahedron, angles 87 to 93°]", "Ac": "6 S (2 at 2.95 and 4 at 2.98 Å) [AcS₆ octahedron, angles 83 to 97°]", "Sb": "6 S at 2.82 Å [SbS₆ octahedron]", "S1": "3 Ac at 2.95 Å and 3 Na at 2.96 Å", "S2": "1 Sb at 2.82 Å, 3 Na (2 at 2.95 and 1 at 3.09 Å) and 2 Ac at 2.98 Å"}, "lowest_mixture_of_other_formulas": [{"formula": "NaAc5S8", "space_group": "I-4", "share_of_atoms": 0.438, "formation_energy_eV_per_atom": -2.453, "structure_is_by_analogy": true}, {"formula": "Na3SbS3", "space_group": "P2_13", "share_of_atoms": 0.438, "formation_energy_eV_per_atom": -1.045, "structure_is_from": "the Materials Project"}, {"formula": "NaAcS2", "space_group": "I4_1/amd", "share_of_atoms": 0.125, "formation_energy_eV_per_atom": -2.11, "structure_is_by_analogy": true}], "energy_above_that_mixture_meV_per_atom": 40}, "notes_on_the_results": {"notes": ["Through its 6 S, Na1 shares edges with 6 Na and 6 Ac, and corners with 6 Sb. Through its 6 S, Na2 shares edges with 6 Na, 4 Ac and 2 Sb, and corners with 6 Ac. Through its 6 S, Ac shares edges with 6 Na, 4 Ac and 2 Sb, and corners with 6 Na. Through its 6 S, Sb shares edges with 6 Na and 6 Ac, and corners with 6 Na.", "No moments survive from a start with parallel spins.", "Whether the band gap is direct is left open, since the calculated cell is nearly 4 copies of a smaller one, whose bands it folds together."]}, "run_times": {"relaxation_and_ground_state": ["The learned potential PET-MAD, first guess at the structure, which DFT may not use (16 atoms): 12 s on 4 vCPUs (AMD EPYC).", "r²SCAN+rVV10 single point, 3 runs (16 atoms): from 57 s (16 k-points) to 2.3 min (3×3×3 k-mesh, spin-polarised) on 4 vCPUs (Intel Xeon), summing to 4.6 min.", "r²SCAN+rVV10 relaxation (16 atoms, 3×3×3 k-mesh, 7 steps): 65 s on 16 vCPUs (Intel Xeon).", "r²SCAN+rVV10 single point with band energies, 3 runs (16 atoms, 3×3×3 k-mesh): from 15 s (bands at 36 k-points) to 24 s (bands at 40 k-points) on 16 vCPUs (Intel Xeon), summing to 57 s.", "r²SCAN+rVV10+SOC single point with band energies (16 atoms, 16 k-points, bands at 9 k-points): 75 s on 16 vCPUs (Intel Xeon).", "Together these used 72 vCPU-minutes."]}}